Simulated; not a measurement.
{"formula": "Ca4PdSn8", "space_group": "Pmm2", "property": "electric field gradients and quadrupole couplings", "method": {"name": "r²SCAN", "program": "our DFT code", "known_error": "In our tests on 74 crystals, 83 quadrupole couplings of various elements lay typically 10% from the measured ones, and within 25% four times in five, though small ones can be far off."}, "notes": ["The gradients are for atoms at rest. Vzz is the tensor's principal value of largest size. A coupling is the size of eQVzz/h, for the isotope's tabulated quadrupole moment Q (Stone, IAEA, INDC(NDS)-0833, 2021). A site's number counts its element's sites in the structure's order.", "Spin–orbit coupling is left out, which can move the gradients at and beside Sn. In our tests it moved some heavy elements' by next to nothing, and Bi's in Bi₂Se₃ by over half.", "The gradient at Pd is what is left of large parts that cancel. In our repeats of gradients over 0.3 × 10²¹ V/m² that passed our other checks, our DFT code's and VASP's sizes differed by over a quarter at 3 of 36 sites of Pd and 12 of 55 of Pt."], "caution": "Some of these results are doubtful; see the notes after them.", "structure": {"cell": {"a": 4.493, "b": 4.64, "c": 16.766}, "sites": [["Ca", "1a", 0, 0, 0], ["Ca", "1b", 0, 0.5, 0.483], ["Ca", "1c", 0.5, 0, 0.1855], ["Ca", "1d", 0.5, 0.5, 0.6939], ["Pd", "1a", 0, 0, 0.7774], ["Sn", "1a", 0, 0, 0.335], ["Sn", "1a", 0, 0, 0.6223], ["Sn", "1b", 0, 0.5, 0.1564], ["Sn", "1b", 0, 0.5, 0.8611], ["Sn", "1c", 0.5, 0, 0.5087], ["Sn", "1c", 0.5, 0, 0.8604], ["Sn", "1d", 0.5, 0.5, 0.034], ["Sn", "1d", 0.5, 0.5, 0.3323]], "relaxed_in": "r²SCAN", "starting_structure": "a calculated one from the Alexandria database"}, "values": {"sites": {"Ca1": {"Vzz_1e21_V_per_m2": 0.7, "asymmetry": 0.5, "Vzz_axis": "along c", "isotope": "43Ca", "quadrupole_coupling_size_MHz": 0.687, "highest_NQR_line_MHz": 0.143}, "Ca2": {"Vzz_1e21_V_per_m2": 0.14, "asymmetry": 0.11, "Vzz_axis": "along b", "isotope": "43Ca", "quadrupole_coupling_size_MHz": 0.137, "highest_NQR_line_MHz": 0.029}, "Ca3": {"Vzz_1e21_V_per_m2": 0.46, "asymmetry": 0.35, "Vzz_axis": "along c", "isotope": "43Ca", "quadrupole_coupling_size_MHz": 0.453, "highest_NQR_line_MHz": 0.096}, "Ca4": {"Vzz_1e21_V_per_m2": 0.65, "asymmetry": 0.6, "Vzz_axis": "along c", "isotope": "43Ca", "quadrupole_coupling_size_MHz": 0.642, "highest_NQR_line_MHz": 0.132}, "Pd": {"Vzz_1e21_V_per_m2": -1.53, "asymmetry": 0.03, "isotope": "105Pd", "quadrupole_coupling_size_MHz": 24.5, "highest_NQR_line_MHz": 7.34}, "Sn1": {"Vzz_1e21_V_per_m2": -5.33, "asymmetry": 0.32}, "Sn2": {"Vzz_1e21_V_per_m2": 10.1, "asymmetry": 0.4}, "Sn3": {"Vzz_1e21_V_per_m2": 16.1, "asymmetry": 0.89}, "Sn4": {"Vzz_1e21_V_per_m2": 15.2, "asymmetry": 0.45}, "Sn5": {"Vzz_1e21_V_per_m2": -13.3, "asymmetry": 0.88}, "Sn6": {"Vzz_1e21_V_per_m2": 18.3, "asymmetry": 0.08}, "Sn7": {"Vzz_1e21_V_per_m2": -17.4, "asymmetry": 0.99}, "Sn8": {"Vzz_1e21_V_per_m2": -1.23, "asymmetry": 0.61}}}, "ground_state": {"method": "r²SCAN", "program": "our DFT code", "energy_above_hull_meV_per_atom": 103, "magnetic_order": "none"}, "notes_on_the_results": {"notes": ["At Ca2, a coarser mesh of k-points changes the gradient by 20%.", "At Pd, Sn1, Sn2, Sn3, Sn4, Sn5, Sn6, Sn7 and Sn8, a coarser mesh of k-points may change the gradient by up to a quarter, or by 0.04 × 10²¹ V/m² where it is small.", "Where the asymmetry is near 1, Vzz's sign and axis say little."]}, "run_times": {"this_property": ["Our DFT code, r²SCAN single point with electric field gradients, 2 runs (13 atoms): 35 s (256 k-points) and 75 s (576 k-points) on 16 vCPUs (Intel Xeon)."]}}